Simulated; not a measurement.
{"series": "Rh(EtCp)(chd)* + O* → Rh(cyclo[C(CHCH3)CHCHCHCH])(chd)* + OH* (EtCp is ethylcyclopentadienyl, C7H9) (chd is 1,3-cyclohexadiene, C6H8) on Rh(211)", "what_changes": "the layer that covers the face", "about": "These values are gathered from the members' own records, and the series may have further members that aren't given here. A pair of members is compared in the methods that have both. The methods disagree on it if two put it in opposite orders, each by more than any stated margin, and it's otherwise too close to tell if one is within that margin. Signs are counted likewise. A percentage is null where the mean size is within the margin. Agreement between methods doesn't show that they're right.", "quantities": [{"quantity": "the top above the reactants, in eV", "methods_and_checks": ["Plane-wave PAW DFT. rev-vdW-DF2 made the structures and vibrations, from starts that learned potentials proposed, and r²SCAN+rVV10, optB88-vdW and RPBE are single points on those structures. optB88-vdW is close kin to rev-vdW-DF2, so their agreement shows little. RPBE has no dispersion, so it binds large fragments too weakly, to the slab and to each other. A star marks what is adsorbed. Energies are electronic, with no zero-point energy unless they say so. PET-MAD ran with D3 dispersion. A covered cell keeps its whole layer, and no barrier to getting through that is counted. Against 15 barriers of small molecules on Ru, Rh, Ir and NiAl, derived from measurements (three are those of functionals that match molecular beams, one of them RPBE), the mean absolute error was 0.41 eV (46% of the mean size) in rev-vdW-DF2, 0.50 (55%) in r²SCAN+rVV10, 0.35 (39%) in optB88-vdW and 0.16 (18%) in RPBE. On average rev-vdW-DF2 put the 7 from the gas 0.56 eV (77%) too low, the 5 splittings on the surface 0.29 eV (31%) too low and the 3 recombinations 0.28 eV (22%) too high. In rev-vdW-DF2, 29 differences between them of over 0.2 eV (0.87 on average) were 58% off, and 86% had the right sign. So rev-vdW-DF2 missed our pass mark (0.2 eV and 25%, with differences under 50% off and 85% right in sign). RPBE met it. Trends between faces are barely tested. No measured case had a halogen, a precursor or a large ligand, or was on Mo or a silicide. That check is of clean faces. Among spectators only two values were checked, water's binding among O on Ru and CO's barrier to burning among O on Rh (with 0.44 of a layer, against the measured 0.5), and the mean absolute error was 0.18 eV (20% of the mean size) in rev-vdW-DF2, 0.33 (37%) in r²SCAN+rVV10, 0.18 (21%) in optB88-vdW and 0.27 (30%) in RPBE. These are too few for a pass."], "members": [{"member": "none", "rev-vdW-DF2": 1.61, "r²SCAN+rVV10": 1.72, "optB88-vdW": 1.64, "RPBE": 1.79}, {"member": "O*, 14 in the cell, or 7.9 a nm²", "note": "Its own record lists doubts. ", "rev-vdW-DF2": 1.07, "r²SCAN+rVV10": 1.41, "optB88-vdW": 1.17, "RPBE": 1.0}], "agreement": {"margin": 0.05, "all methods but RPBE": {"on_each_member's_sign": {"agree": 2, "disagree": 0}, "on_each_pair's_order": {"agree": 1, "disagree": 0}}, "all methods": {"on_each_member's_sign": {"agree": 2, "disagree": 0}, "on_each_pair's_order": {"agree": 1, "disagree": 0}}, "r²SCAN+rVV10 against rev-vdW-DF2": {"on_each_member's_sign": {"agree": 2, "disagree": 0}, "on_each_pair's_order": {"agree": 1, "disagree": 0}, "mean_difference": 0.225, "mean_absolute_difference_as_percent_of_the_mean_size": 16.8, "mean_absolute_difference_in_changes_between_members_as_percent_of_their_mean_size": 42.6}, "optB88-vdW against rev-vdW-DF2": {"on_each_member's_sign": {"agree": 2, "disagree": 0}, "on_each_pair's_order": {"agree": 1, "disagree": 0}, "mean_difference": 0.065, "mean_absolute_difference_as_percent_of_the_mean_size": 4.9, "mean_absolute_difference_in_changes_between_members_as_percent_of_their_mean_size": 13.0}, "RPBE against rev-vdW-DF2": {"on_each_member's_sign": {"agree": 2, "disagree": 0}, "on_each_pair's_order": {"agree": 1, "disagree": 0}, "mean_difference": 0.055, "mean_absolute_difference_as_percent_of_the_mean_size": 9.3, "mean_absolute_difference_in_changes_between_members_as_percent_of_their_mean_size": 46.3}}}]}